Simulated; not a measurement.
{"formula": "Zr2Ti", "space_group": "Cmcm", "property": "magnetic ground state among collinear orders", "method": {"name": "r²SCAN", "program": "dft", "known_error": "On metals with no moment on V to Ni or in an f shell in our tests, it told rightly whether a magnet has a net moment or is an antiferromagnet in 4 of 7, gave moments to 7 of 18 that have no magnetic order, and made weak magnets' moments several times too large. Its competing phases and elements may have used any of our builds. Put on one zero, their energies agreed within 0.13 meV per atom in nine of ten, but about one magnetic run in fifty ended in another state."}, "notes": ["The moments are spins alone, and a site's is that within a sphere whose radius is about 0.4 of its atom's shortest bond."], "caution": "Some of these results are doubtful; see the notes after them.", "structure": {"cell": {"a": 3.18, "b": 16.305, "c": 4.972}, "sites": [["Zr", "4c", 0, 0.1018, 0.25], ["Zr", "4c", 0, 0.7798, 0.25], ["Ti", "4c", 0, 0.4464, 0.25]], "relaxed_in": "r²SCAN", "starting_structure": "a calculated one from the Open Quantum Materials Database"}, "values": {"magnetic_order": "antiferromagnetic", "kind_of_order_is_decided_in_this_method": false, "net_moment_μB_per_formula_unit": 0.0, "site_moments_μB": {"Ti": [0.46, -0.46]}, "list_of_orders": [{"order": "the ground state's order (spins opposed in all of the Ti–Ti pairs at 3.02 Å)", "energy_meV_per_magnetic_atom": -2.1}, {"order": "no moments", "energy_meV_per_magnetic_atom": 0}]}, "ground_state": {"method": "r²SCAN", "program": "dft", "energy_above_hull_meV_per_atom": 48}, "notes_on_the_results": {"notes": ["By their coarse meshes of k-points, the list's energies can be several meV off.", "The magnetic order is undecided, since the lowest states are too close to rank with confidence. The values are for one of them. Spins are opposed in all of the Ti–Ti pairs at 3.04 Å and in all at 3.18 Å. The spins form alternating (112) layers, 1.9 Å apart. Only some starts reach its moments, and DFT often gives such a metal moments that the real one lacks, so this one's may not be real.", "This is the lowest state found from 11 collinear starts. The list's distances and energies, per Ti, are from rougher runs with fewer k-points, on the structure relaxed from parallel spins. With the two compared states relaxed and with the full k-points, this state lies 1.1 meV per Ti below the state without moments."]}}